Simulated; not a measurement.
{"fragment": "cyclo[CCHCHCHCH]", "formula": "C5H4", "face": "Mo(321)", "about": "Part of a network of reactions for the thermal atomic layer deposition of Mo on itself. The slab was cut from the crystal at rev-vdW-DF2's lattice (a = 3.149 Å), and is 8.2 Å thick, with its lowest 45% of atoms held. It has narrow (110) terraces, between close-packed steps. In rev-vdW-DF2's tests of this slab with Cl, CO and an adatom, a finer k-mesh than the energies' moved an energy of adsorption by up to 0.02 eV (0.9%), a wider cell (where the site was the same) by 0.010 eV (0.5%), and more held layers by 0.007 eV (0.4%), where the percentages are of those energies' mean size.", "method": "Plane-wave PAW DFT. rev-vdW-DF2 made the structures and vibrations, from starts that learned potentials proposed, and r²SCAN+rVV10, optB88-vdW and RPBE are single points on those structures. optB88-vdW is close kin to rev-vdW-DF2, so their agreement shows little, and RPBE has no dispersion, so it binds large fragments too weakly. A star marks what is adsorbed. Each fragment is alone in its cell on a clean face, where a film that grows is crowded and rough. Energies are electronic, with no zero-point energy unless they say so. The slab is Mo66, with its lowest 30 atoms held, in a cell of 1.11 nm² by 25 Å, with a dipole correction. Its k-mesh is 2×2 shifted for structures and 3×3 for energies, which are extrapolated from a Gaussian smearing of 0.2 eV. Each energy had a search for lower electronic states. rev-vdW-DF2's also tested for a magnet, and the other methods have spin only where it found one. Free molecules and solids were relaxed in rev-vdW-DF2 too, in cells and meshes of their own, and each method has one cutoff for them and the slab. Atoms count as bonded within 1.22 times the sum of their covalent radii plus 0.1 Å, and hollows of different stacking aren't told apart. Wavenumbers are with the slab held still, so by the reduced mass the stretch of a bond to one of its atoms is too low, by up to about half where that atom is much the lighter.", "search": "The learned potential PET-MAD relaxed 112 starts, which were made by docking it at random sites. It then tried 96 changes to the lowest. Another learned potential relaxed 144 more starts. DFT relaxed 5 of the proposed structures.", "known_errors": ["Against 9 binding energies of H, O and small molecules on Ru, Rh and Ir, derived from measurements, the mean absolute error was 0.33 eV (29% of the mean size) in rev-vdW-DF2, 0.49 (43%) in r²SCAN+rVV10, 0.33 (29%) in optB88-vdW and 0.29 (25%) in RPBE. In rev-vdW-DF2, all of them were too strong. RPBE's error is mostly that of NH₃ and two alkanes, which it binds too weakly or not at all. In rev-vdW-DF2, 7 differences between them of over 0.2 eV (0.61 on average) were 25% off, and 100% had the right sign. So rev-vdW-DF2 missed our pass mark (0.2 eV and 25%, with differences under 50% off and 85% right in sign). Trends between faces are barely tested. No measured case had a halogen, a precursor or a large ligand, or was on Mo or a compound.", "A random 75 early fragments were searched again, about three times as hard and from another seed. In rev-vdW-DF2 that found a state over 0.1 eV lower (3% of a mean formation energy) in 6 of them, by at most 0.8 eV. The larger ones among them had had about 50 to 65 starts on PET-MAD, where later ones have 112."], "first_starts_that_became_something_else_on_PET-MAD": {"cyclo[CCCHCHCH]* + H*": 1, "cyclo[CCHCCHCH]* + H*": 1}, "formation_energy_eV": {"reaction": "5 CH4(g) → cyclo[CCHCHCHCH]* + 8 H2(g)", "rev-vdW-DF2": 3.59, "r²SCAN+rVV10": 4.08, "optB88-vdW": 3.63, "RPBE": 5.07, "range": "1.48 eV, 36% of their mean size (0.49 eV without RPBE)", "signs": "agree"}, "in_rev-vdW-DF2": {"bonded": "C to 2 Mo; C to 1 Mo (×4)", "bonds_to_the_slab_Å": {"C1–Mo(s)": [2.14, 2.26], "C2–Mo(s)": [2.3], "C4–Mo(s)": [2.38], "C6–Mo(s)": [2.39], "C8–Mo(s)": [2.32]}, "own_bonds_Å": {"C1–C2": 1.45, "C2–H3": 1.09, "C2–C4": 1.43, "C4–H5": 1.09, "C4–C6": 1.43, "C6–H7": 1.09, "C1–C8": 1.45, "C6–C8": 1.43, "C8–H9": 1.09}, "bader_charge_e": -0.84, "bader_charges_e": {"C1": -0.44, "C2": -0.17, "H3": 0.04, "C4": -0.15, "H5": 0.05, "C6": -0.15, "H7": 0.06, "C8": -0.15, "H9": 0.05}, "work_function_eV": {"clean": 4.45, "with_it": 4.32}, "d_band_centre_of_the_bonded_atoms_when_clean_eV": -0.15, "largest_move_of_a_slab_atom_Å": 0.21, "wavenumbers_cm-1": "71 123 179 282 330 383 574 634 784 790 812 818 839 864 991 1002 1036 1082 1137 1253 1299 1351 1376 3076 3102 3115 3122", "poses_and_their_eV_above_it_on_the_structures_mesh": [["C to 2 Mo; C to 1 Mo (×4)", 0.0], ["C to 3 Mo; C to 2 Mo; C to 1 Mo (×3)", 0.2], ["C to 3 Mo; C to 1 Mo (×2); C to 2 Mo (×2); H to 1 Mo", 0.35], ["C to 4 Mo; C to 2 Mo (×2); C to 1 Mo (×2)", 0.36], ["C to 3 Mo; C to 2 Mo (×2); C to 1 Mo (×2)", 0.39]], "structure_Å": "C1 0.00 0.00 1.76; C2 -1.39 -0.26 2.11; H3 -1.85 -1.25 2.18; C4 -2.04 0.97 2.44; H5 -3.07 1.09 2.77; C6 -1.07 2.02 2.31; H7 -1.24 3.08 2.52; C8 0.17 1.43 1.93; H9 1.10 1.97 1.77; Mo(s) -1.29 0.98 0.18; Mo(s) 0.86 -1.02 0.09"}, "run_times": ["a search for a fragment's poses with the learned potential PET-MAD (75 atoms): 483 s on 16 vCPUs (Intel Xeon).", "relaxations with a learned potential, and not DFT (75 atoms): 19 s on one shared H100.", "rev-vdW-DF2 relaxation of a slab, 6 runs (66 to 75 atoms): 29 to 141 s each on 16 vCPUs (AMD EPYC, Intel Xeon).", "rev-vdW-DF2 single point on a slab, with a search for lower electronic states, 3 runs (66 to 75 atoms): 16 to 425 s each on 16 vCPUs (AMD EPYC).", "r²SCAN+rVV10 single point on a slab, with a search for lower electronic states, 2 runs (66 to 75 atoms): 117 to 154 s each on 16 vCPUs (AMD EPYC).", "optB88-vdW single point on a slab, with a search for lower electronic states, 2 runs (66 to 75 atoms): 36 to 126 s each on 16 vCPUs (AMD EPYC, Intel Xeon).", "RPBE single point on a slab, with a search for lower electronic states, 2 runs (66 to 75 atoms): 34 to 112 s each on 16 vCPUs (AMD EPYC, Intel Xeon).", "rev-vdW-DF2 force constants of an adsorbate by finite differences in the DFT code, 2 runs (75 atoms): 1,192 to 1,559 s each on 16 vCPUs (Intel Xeon)."]}